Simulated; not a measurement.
{"formula": "MnAu3", "space_group": "P6_3/mmc", "property": "magnetic ground state among collinear orders", "method": {"name": "r²SCAN", "program": "dft", "known_error": "On metals of V to Ni other than oxides and halides in our tests, it told rightly whether a magnet has a net moment or is an antiferromagnet in 82 of 96, made strong magnets' net moments 14% too large on average, and gave moments to 13 of 22 that have no magnetic order. Its competing phases and elements may have used any of our builds. Put on one zero, their energies agreed within 0.13 meV per atom in nine of ten, but about one magnetic run in fifty ended in another state."}, "notes": ["The moments are spins alone, and a site's is that within a sphere whose radius is about 0.4 of its atom's shortest bond.", "The values with spin–orbit coupling rest on a further run, with no atom moved and the spins started along c. All the others leave it out.", "Plain r²SCAN's moments in the antiferromagnetic metals that we tested were about right where the measured ones are large, but 1 to 2 μB too high where those are about 2 μB or less. Plain r²SCAN also gives moments, small or large, to many metals that have no magnetic order."], "caution": "Some of these results are doubtful; see the notes after them.", "structure": {"cell": {"a": 5.756, "c": 4.749}, "sites": [["Mn", "2c", "1/3", "2/3", 0.25], ["Au", "6h", 0.8313, 0.6626, 0.25]], "relaxed_in": "r²SCAN", "starting_structure": "a calculated one from the Materials Project"}, "values": {"magnetic_order": "antiferromagnetic", "kind_of_order_is_decided_in_this_method": true, "net_moment_μB_per_formula_unit": 0.0, "site_moments_μB": {"Mn": [4.36, -4.36], "Au": [0.03, -0.03]}, "with_spin_orbit": {"sizes_of_spin_moments_μB": {"Mn": 4.35}}, "without_it_on_the_same_k_points": {"sizes_of_spin_moments_μB": {"Mn": 4.36}}, "list_of_orders": [{"order": "the ground state's order (spins opposed in 1/3 of the Mn–Mn pairs at 4.08 Å, 2/3 at 5.77 Å and 2/3 at 7.07 Å)", "energy_meV_per_magnetic_atom": -23}, {"order": "spins opposed in 1/3 of the Mn–Mn pairs at 4.08 Å, 2/3 at 5.77 Å and all at 7.07 Å", "energy_meV_per_magnetic_atom": -9.7}, {"order": "parallel spins", "energy_meV_per_magnetic_atom": 0}, {"order": "spins opposed in half of the Mn–Mn pairs at 4.08 Å, 2/3 at 5.77 Å and half at 7.07 Å", "energy_meV_per_magnetic_atom": 2.5}, {"order": "spins opposed in all of the Mn–Mn pairs at 4.08 Å, none at 5.77 Å and all at 7.07 Å", "energy_meV_per_magnetic_atom": 41}]}, "ground_state": {"method": "r²SCAN", "program": "dft", "energy_above_hull_meV_per_atom": 22}, "notes_on_the_results": {"notes": ["By their coarse meshes of k-points, the list's energies can be several meV off.", "Another structure of this formula, one from OQMD in space group Pmmn, lies 12 meV per atom below the crystal.", "Spins are opposed in 1/3 of the Mn–Mn pairs at 4.08 Å and in none at 4.75 Å. The spins form (110) layers 2.9 Å apart, two up and two down.", "This is the lowest state found from seven collinear starts. The list's distances and energies, per Mn, are from rougher runs with fewer k-points, on the structure relaxed from parallel spins. With the two compared states relaxed and with the full k-points, this state lies 30 meV per Mn below parallel spins. The list leaves out further states, from +12.3 up.", "In its magnetic order, a distortion shifts atoms by up to 0.02 Å, which is averaged out in the structure that is given."]}}